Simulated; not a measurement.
{"formula": "FeCH3PO3·H2O", "space_group": "P2_1", "property": "orbital make-up of the electronic states", "method": {"name": "r²SCAN+rVV10, with Löwdin's projections of the states", "program": "our DFT code", "known_error": "In our tests on 61 crystals, our DFT code and VASP agreed within 0.05 eV on a centre and 1 point on a share nine times in ten, but another choice of orbitals often changes a share by 10 to 60% of itself, and typically moves a centre by 0.1 eV, or by 0.3 for an early metal's d and 0.7 for a metal's p."}, "notes": ["Our DFT code projects the states on free atoms' orbitals, made orthogonal by Löwdin's method, and our own script averages over energy, so counts and shares are approximate.", "A shell's centre is the mean energy of the middle 80% of its filled states, over all its element's atoms, and its marks are the means around their 10% and 90% points. Its count includes its share of the bonds, so a formally empty shell has one too.", "Energies are from the valence-band top, and states are counted down to −12 eV. A shell may have gaps between its marks, so its centre is a mean and needn't be a level. Weight in a distant band can pull a mark far out, and the centre too.", "The shares of the highest filled and the lowest empty state are means over any states that are degenerate with them. Those within 0.3 eV can differ, since a flatter band nearby can outweigh that state.", "The rest of the states lies in shells that aren't named, such as most elements' outer s, or in no orbital, as between the atoms. Most metals' empty p shells aren't projected on, so their neighbours' counts and shares take in part of that weight.", "The remaining notes are on the crystal's structure and ground state.", "Without a U, the gap in r²SCAN+rVV10 of a compound with moments on an open d shell can be several times too narrow.", "r²SCAN+rVV10 can choose the wrong magnetic order, or give one to a crystal that really has none."], "caution": "Some of these results are doubtful; see the notes after them.", "values": {"filled_shells": {"Fe 3d": {"electrons_per_atom": 6.2, "centre_eV": -3.03, "lower_mark_eV": -6.4, "upper_mark_eV": -0.3}, "H 1s": {"electrons_per_atom": 0.5, "centre_eV": -8.11, "lower_mark_eV": -10.8, "upper_mark_eV": -6.2}, "C 2p": {"electrons_per_atom": 3.6, "centre_eV": -7.15, "lower_mark_eV": -8.9, "upper_mark_eV": -4.9}, "P 3p": {"electrons_per_atom": 1.2, "centre_eV": -8.09, "lower_mark_eV": -8.9, "upper_mark_eV": -5.8}, "O 2p": {"electrons_per_atom": 5.1, "centre_eV": -6.29, "lower_mark_eV": -9.9, "upper_mark_eV": -3.9}}, "shares_within_0.3_eV_of_the_valence_band_top_percent": {"Fe 3d": 95, "O 2p": 3, "the rest": 1}, "shares_within_0.3_eV_of_the_conduction_band_bottom_percent": {"Fe 3d": 94, "O 2p": 4, "the rest": 2}, "shares_of_the_highest_filled_state_percent": {"Fe 3d": 95, "O 2p": 3, "the rest": 1}, "shares_of_the_lowest_empty_state_percent": {"Fe 3d": 94, "O 2p": 3, "the rest": 2}}, "structure": {"cell": {"a": 5.662, "b": 4.751, "c": 8.596, "beta": 90.47}, "sites": [["Fe", "2a", 0.2458, 0, 0.4737], ["H", "2a", 0.0804, 0.4263, 0.9465], ["H", "2a", 0.0866, 0.3939, 0.2861], ["H", "2a", 0.2536, 0.1203, 0.9115], ["H", "2a", 0.3571, 0.4511, 0.2976], ["H", "2a", 0.3925, 0.444, 0.9623], ["C", "2a", 0.2458, 0.3485, 0.8986], ["P", "2a", 0.2614, 0.4364, 0.697], ["O", "2a", 0.0533, 0.287, 0.6106], ["O", "2a", 0.2401, 0.3025, 0.2835], ["O", "2a", 0.2543, 0.7526, 0.6782], ["O", "2a", 0.4868, 0.2978, 0.6288]], "relaxed_in": "r²SCAN+rVV10", "starting_structure": "a calculated one from the Materials Project"}, "ground_state": {"method": "r²SCAN+rVV10", "program": "our DFT code", "energy_above_hull_meV_per_atom": 44, "magnetic_order": "antiferromagnetic"}, "notes_on_the_results": {"notes": ["What a shell has below the lowest energy that is counted, as in the 2s bands of N, O and F, is left out, so its count can be short. That limit may run through a band here, so the marks and centres of H 1s may depend on it.", "The remaining notes are on the crystal's structure and ground state.", "The crystal's relaxation began in space group Pc with 24 atoms in the primitive cell, and didn't keep that symmetry."]}, "run_times": {"this_property": ["Our DFT code, r²SCAN+rVV10 single point with density of states (48 atoms, 54 k-points, 420-point k-mesh for the density of states, spin-polarised): 10 min on 16 vCPUs (AMD EPYC)."]}}